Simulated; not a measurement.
{"material": "amorphous SiO₂/largely crystalline HfO₂ with an oxide layer of 75% Pr and 25% Sc", "family": "dipole layers between amorphous silica and largely crystalline hafnia", "design": {"dopant": "Pr", "codopant": "Sc", "share": 25}, "added_cations_1e14_per_cm2": {"Pr": 5.44, "Sc": 1.81}, "method": "Learned potentials made this structure. NEP89 quenched the two films, and PET-MAD relaxed them, and then, with every mass set to 25 u, melted the middle of the stack at 5000 K, held it at 3200 K for 4.5 ps, cooled it to 1400 K in 9 ps and then to 100 K, and relaxed it. r²SCAN in our DFT code at 500 eV (PAW, Γ point, dipole correction) then relaxed it for up to 12 steps, towards 0.12 eV/Å. Atoms tagged 0 stayed where the potentials put them, and those tagged 2 moved as one body. The undoped stacks' and crystalline oxides' values were calculated beforehand in our DFT code, with the same PAW files. A threshold shift is the vacuum step of a blank, which is the same stack with a layer of HfO₂, less this stack's. The learned potential is poor for open 4f shells, so it melted La in place of Pr, and only the DFT relaxation tells the two apart. There Pr is trivalent, with its 4f electrons held in the core, so their levels are left out of the gap.", "check_against_measurements": "This method missed its check: for six elements, differences between mean shifts were 0.32 V off, where 0.25 was allowed and predicting no change gives 0.44. That supports a large change's direction, and not its size. The other quantities are unchecked. No measured shift was compared for Pr. Measured with Sc alone, in other stacks: −0.05 V for a whole film of its oxide, with fixed charge taken out (Adachi et al., ECS Transactions 11(4), 157, 2007).", "limits": "There is no silicon channel, gate metal or fixed charge, and the layer was put at the interface by hand. The potentials have no explicit long-range electrostatics. PET-MAD's energies favour large dipoles more than r²SCAN's do, so it probably exaggerates differences between layers. The slab's free faces can set its gap. The melt's height is fixed by an assumed volume for each oxide, which the added thickness mostly repeats.", "note": "This is one small glass. Its step scatters from glass to glass by 0.6 to 1.2 V, depending on the layer, so only the mean of many is a prediction. A state's shares are as our DFT code divides it among the atoms, and another division would give other shares.", "caution": "Some of these results are doubtful; see the notes after them.", "zero_of_the_shifts": "The blank only adds HfO₂ to HfO₂, which should shift nothing, yet its vacuum step lies 0.26 ± 0.05 V from that of the stack with no layer, for an unknown cause. So the zero of these shifts is unsure by about that much, and those from the blank were mostly more negative than the measured ones.", "threshold_shift_of_all_cells_V": {"mean": -0.651, "standard_error": 0.072, "cells": 128, "mean_from_the_stack_with_no_layer": -0.387}, "r2SCAN": {"vacuum_step_hafnia_less_silica_eV": -2.294, "slab_gap_eV": 3.76, "highest_filled_state_shares": {"O": 0.94, "Si": 0.03, "Hf": 0.0, "Sc": 0.01, "Pr": 0.01}, "lowest_empty_state_shares": {"O": 0.4, "Si": 0.0, "Hf": 0.6, "Sc": 0.0, "Pr": 0.0}, "threshold_shift_V": 1.56, "largest_force_left_eV_per_angstrom": 0.1, "dopants": {"Pr": {"effective_coordination_number": 5.22, "oxygen_bond_angstrom": 2.403, "share_of_its_oxygens_on_Si": 0.56, "share_of_its_oxygens_on_Hf": 0.44}, "Sc": {"effective_coordination_number": 4.18, "oxygen_bond_angstrom": 2.066, "share_of_its_oxygens_on_Si": 0.56, "share_of_its_oxygens_on_Hf": 0.22}}, "Si_O_Si_bridges": 40, "oxygens_on_one_Si": 16, "O_O_bonds": 0}, "structure_from_the_learned_potentials": {"cell_angstrom": [10.5, 10.5, 29.0], "elements": "O O Si O O O O O O O Si O O O Si Si O O Si Si O O Si Si O O Si O Si Si O Si Si Si Si Si O Si Si O Si O Si O O O O O Si O O O O O O Si O O O O O O O Si O O Si O O O O O O Hf Hf Hf O O O Hf O O O O O Hf O O O Hf Hf Hf O O O Hf O O O O O Hf O O O O O O O Hf O O O O Hf O Hf O O Hf Hf O O O Hf O O O O O Hf O Hf Hf Hf Hf O Hf O O O Hf O Hf Sc O Pr O Pr O Pr O O O O O Sc Pr O Pr Pr O O O", "tags": "10100010110100101111011010000011100011111111101011110000100000100001011122112221211122111112122221211212212122121111121221112222222111121112222111111111111111111111", "positions_angstrom": [[8.594, 8.89, 9.895], [10.096, 2.97, 5.97], [1.326, 9.905, 11.229], [10.276, 7.886, 8.094], [8.275, 9.634, 7.45], [0.673, 5.413, 7.212], [8.356, 4.769, 10.278], [6.567, 9.819, 5.305], [1.205, 6.339, 9.689], [1.441, 0.755, 12.067], [7.968, 6.648, 6.319], [9.636, 2.116, 12.994], [10.433, 0.871, 7.515], [6.603, 4.826, 8.311], [6.534, 7.383, 12.075], [10.237, 1.318, 5.96], [4.974, 3.022, 13.363], [1.32, 9.859, 15.168], [8.512, 1.567, 11.968], [2.32, 5.525, 10.596], [8.426, 7.992, 5.464], [3.22, 2.355, 11.058], [6.296, 3.431, 12.486], [3.906, 7.888, 7.869], [2.831, 9.218, 11.456], [9.047, 0.356, 5.336], [1.273, 0.52, 8.346], [5.052, 3.951, 6.49], [8.095, 9.594, 5.838], [8.754, 8.41, 8.402], [5.961, 3.89, 10.914], [3.953, 8.169, 10.849], [3.08, 2.804, 9.513], [2.573, 0.771, 5.806], [4.541, 2.48, 6.941], [5.128, 10.182, 5.971], [3.479, 6.652, 10.978], [5.744, 5.741, 16.89], [9.008, 9.029, 11.441], [8.117, 7.897, 12.176], [6.782, 4.986, 9.995], [5.344, 8.518, 11.663], [2.846, 10.43, 15.197], [2.901, 4.418, 9.538], [2.92, 1.393, 14.422], [2.347, 10.496, 7.242], [8.999, 0.358, 16.013], [4.578, 6.407, 7.721], [9.392, 3.561, 9.961], [0.253, 3.708, 10.755], [6.432, 6.412, 10.75], [8.738, 2.134, 10.452], [7.896, 7.128, 7.888], [5.435, 1.147, 6.652], [3.135, 2.264, 6.145], [9.962, 4.317, 6.933], [8.509, 10.446, 11.99], [4.354, 2.448, 8.547], [2.32, 7.533, 7.631], [6.473, 6.124, 5.962], [8.878, 5.3, 6.209], [1.109, 0.936, 5.125], [4.148, 8.569, 9.308], [0.96, 6.769, 8.106], [9.624, 3.639, 8.379], [4.681, 8.892, 6.856], [5.628, 5.337, 7.113], [1.822, 1.962, 8.897], [3.78, 10.468, 5.047], [0.11, 8.906, 11.689], [5.136, 7.203, 16.573], [1.095, 10.049, 9.613], [5.797, 5.658, 21.943], [7.052, 2.156, 23.524], [8.429, 3.904, 18.024], [5.881, 2.3, 19.733], [8.52, 5.66, 22.13], [5.798, 2.157, 21.942], [5.76, 0.407, 23.899], [3.502, 7.448, 18.18], [5.758, 7.413, 23.899], [4.598, 0.38, 20.325], [9.383, 2.106, 18.234], [9.728, 3.916, 20.309], [0.505, 3.909, 23.891], [9.636, 7.408, 22.417], [7.103, 3.997, 19.809], [10.139, 7.406, 20.235], [7.283, 7.407, 19.798], [3.377, 0.214, 18.692], [7.712, 0.675, 17.438], [7.054, 9.155, 23.524], [2.397, 8.852, 19.194], [3.272, 2.159, 22.138], [5.8, 9.153, 21.941], [9.635, 3.908, 22.416], [0.506, 0.408, 23.892], [7.391, 9.151, 17.931], [8.522, 9.157, 22.13], [4.551, 3.994, 20.302], [8.66, 7.456, 16.082], [4.384, 7.411, 22.429], [10.286, 8.679, 17.949], [8.202, 7.406, 23.947], [2.947, 3.908, 23.951], [2.281, 7.45, 16.649], [5.759, 3.911, 23.899], [2.315, 5.961, 19.083], [8.199, 3.908, 23.943], [1.797, 9.157, 23.524], [7.153, 5.767, 17.754], [0.505, 7.408, 23.892], [4.709, 7.374, 20.215], [9.768, 0.278, 20.33], [6.072, 5.754, 19.915], [4.211, 2.188, 18.47], [0.129, 2.078, 19.809], [0.548, 5.652, 21.935], [0.444, 6.585, 14.697], [1.798, 5.656, 23.523], [7.054, 5.658, 23.524], [4.075, 9.607, 14.508], [4.738, 9.186, 18.276], [6.79, 2.582, 17.764], [9.635, 0.409, 22.418], [3.27, 9.161, 22.138], [2.946, 0.409, 23.953], [3.271, 5.66, 22.137], [0.545, 2.156, 21.936], [8.201, 0.407, 23.946], [4.386, 0.409, 22.43], [6.976, 0.58, 19.515], [8.624, 7.485, 18.066], [0.517, 9.253, 19.747], [6.123, 9.183, 19.738], [4.386, 3.911, 22.427], [1.468, 3.562, 19.32], [3.216, 4.053, 18.573], [4.754, 5.513, 18.24], [0.547, 9.154, 21.936], [8.518, 2.158, 22.13], [1.799, 2.158, 23.523], [2.944, 7.408, 23.952], [0.483, 5.511, 19.804], [0.528, 8.147, 15.956], [6.949, 1.89, 12.359], [2.302, 5.375, 14.495], [7.372, 4.4, 13.147], [4.13, 0.885, 12.485], [8.939, 3.811, 16.114], [8.725, 5.52, 14.549], [3.186, 0.385, 16.725], [9.693, 5.621, 18.272], [5.777, 4.66, 15.766], [1.52, 0.711, 19.257], [6.22, 0.539, 16.117], [1.18, 2.925, 12.231], [4.854, 2.491, 15.856], [1.003, 3.64, 14.157], [10.459, 1.828, 15.231], [6.207, 8.831, 15.34], [6.285, 7.097, 13.634], [2.051, 4.92, 12.078], [3.033, 3.987, 16.623]]}, "structure_after_r2SCAN": {"cell_angstrom": [10.5, 10.5, 29.0], "elements": "O O Si O O O O O O O Si O O O Si Si O O Si Si O O Si Si O O Si O Si Si O Si Si Si Si Si O Si Si O Si O Si O O O O O Si O O O O O O Si O O O O O O O Si O O Si O O O O O O Hf Hf Hf O O O Hf O O O O O Hf O O O Hf Hf Hf O O O Hf O O O O O Hf O O O O O O O Hf O O O O Hf O Hf O O Hf Hf O O O Hf O O O O O Hf O Hf Hf Hf Hf O Hf O O O Hf O Hf Sc O Pr O Pr O Pr O O O O O Sc Pr O Pr Pr O O O", "tags": "10100010110100101111011010000011100011111111101011110000100000100001011122112221211122111112122221211212212122121111121221112222222111121112222111111111111111111111", "positions_angstrom": [[8.526, 8.831, 9.895], [10.096, 2.97, 5.97], [1.247, 9.832, 11.155], [10.276, 7.886, 8.094], [8.275, 9.634, 7.45], [0.673, 5.413, 7.212], [8.311, 4.666, 10.298], [6.567, 9.819, 5.305], [1.174, 6.341, 9.693], [1.334, 0.704, 11.92], [7.968, 6.648, 6.319], [9.385, 2.026, 12.908], [10.433, 0.871, 7.515], [6.603, 4.826, 8.311], [6.451, 7.344, 11.976], [10.237, 1.318, 5.96], [4.887, 2.876, 13.202], [0.94, 10.042, 14.793], [8.361, 1.452, 11.817], [2.289, 5.505, 10.568], [8.426, 7.992, 5.464], [3.174, 2.355, 11.032], [6.169, 3.3, 12.302], [3.906, 7.888, 7.869], [2.748, 9.14, 11.411], [9.047, 0.356, 5.336], [1.273, 0.52, 8.346], [5.052, 3.951, 6.49], [8.095, 9.594, 5.838], [8.754, 8.41, 8.402], [5.83, 3.862, 10.78], [3.893, 8.137, 10.81], [3.062, 2.798, 9.494], [2.573, 0.771, 5.806], [4.541, 2.48, 6.941], [5.128, 10.182, 5.971], [3.486, 6.607, 10.911], [5.25, 5.792, 16.54], [8.949, 8.939, 11.43], [8.051, 7.799, 12.165], [6.757, 4.938, 9.96], [5.286, 8.516, 11.63], [2.473, 10.574, 14.798], [2.847, 4.404, 9.506], [2.723, 1.514, 14.021], [2.347, 10.496, 7.242], [8.577, 0.26, 15.798], [4.578, 6.407, 7.721], [9.369, 3.476, 9.951], [0.213, 3.585, 10.776], [6.398, 6.388, 10.667], [8.688, 2.021, 10.328], [7.896, 7.128, 7.888], [5.435, 1.147, 6.652], [3.135, 2.264, 6.145], [9.962, 4.317, 6.933], [8.388, 10.337, 11.951], [4.354, 2.448, 8.547], [2.32, 7.533, 7.631], [6.473, 6.124, 5.962], [8.878, 5.3, 6.209], [1.109, 0.936, 5.125], [4.145, 8.59, 9.297], [0.96, 6.769, 8.106], [9.624, 3.639, 8.379], [4.681, 8.892, 6.856], [5.628, 5.337, 7.113], [1.812, 1.95, 8.892], [3.78, 10.468, 5.047], [0.05, 8.821, 11.65], [4.619, 7.24, 16.206], [1.063, 9.972, 9.542], [5.279, 5.709, 21.544], [6.534, 2.207, 23.125], [7.932, 3.98, 17.731], [5.378, 2.371, 19.353], [8.002, 5.711, 21.73], [5.28, 2.208, 21.543], [5.242, 0.458, 23.5], [2.995, 7.511, 17.786], [5.24, 7.464, 23.5], [4.072, 0.423, 19.934], [8.911, 2.165, 17.83], [9.207, 3.968, 19.89], [-0.013, 3.96, 23.492], [9.118, 7.46, 22.018], [6.586, 4.065, 19.502], [9.626, 7.466, 19.857], [6.767, 7.482, 19.467], [2.877, 0.282, 18.282], [7.253, 0.725, 17.121], [6.536, 9.206, 23.125], [1.9, 8.928, 18.801], [2.754, 2.21, 21.74], [5.283, 9.205, 21.542], [9.117, 3.96, 22.017], [-0.012, 0.459, 23.492], [6.859, 9.224, 17.612], [8.004, 9.209, 21.732], [4.027, 4.057, 19.927], [7.947, 7.572, 15.805], [3.866, 7.462, 22.03], [9.785, 8.724, 17.586], [7.684, 7.458, 23.548], [2.429, 3.96, 23.552], [1.781, 7.565, 16.263], [5.241, 3.962, 23.5], [1.802, 6.027, 18.691], [7.682, 3.96, 23.544], [1.279, 9.208, 23.125], [6.632, 5.822, 17.462], [-0.013, 7.459, 23.492], [4.185, 7.44, 19.829], [9.267, 0.336, 19.934], [5.563, 5.823, 19.529], [3.714, 2.264, 18.106], [-0.36, 2.126, 19.407], [0.03, 5.704, 21.536], [-0.123, 6.791, 14.447], [1.28, 5.707, 23.124], [6.536, 5.71, 23.125], [3.7, 9.665, 14.213], [4.229, 9.256, 17.864], [6.316, 2.658, 17.442], [9.117, 0.46, 22.019], [2.752, 9.212, 21.739], [2.428, 0.46, 23.554], [2.753, 5.711, 21.738], [0.027, 2.208, 21.538], [7.683, 0.458, 23.547], [3.868, 0.46, 22.031], [6.467, 0.648, 19.194], [8.107, 7.555, 17.758], [0.028, 9.316, 19.352], [5.585, 9.256, 19.359], [3.869, 3.962, 22.028], [0.928, 3.631, 18.868], [2.717, 4.118, 18.207], [4.252, 5.571, 17.878], [0.029, 9.205, 21.537], [8.0, 2.209, 21.731], [1.281, 2.209, 23.124], [2.426, 7.46, 23.553], [-0.02, 5.576, 19.4], [0.048, 8.391, 15.586], [6.753, 1.736, 12.072], [1.799, 5.547, 14.378], [7.269, 4.213, 12.959], [4.132, 0.778, 12.292], [8.49, 3.92, 15.843], [8.23, 5.73, 14.293], [2.759, 0.556, 16.336], [9.184, 5.718, 17.9], [5.36, 4.721, 15.42], [1.001, 0.766, 18.813], [5.812, 0.624, 15.767], [1.202, 2.819, 12.242], [4.426, 2.567, 15.525], [0.734, 3.636, 14.053], [9.88, 2.047, 15.108], [5.854, 8.869, 15.15], [6.163, 6.982, 13.511], [2.005, 4.938, 12.057], [2.62, 4.143, 16.272]]}, "notes_on_the_results": {"known_limit": "Where our DFT code holds a lanthanide's 4f shell in the core, it uses pslibrary's PAW files with an added f projector. That projector was set by agreement with VASP, so a repeat in VASP isn't wholly independent. "}, "run_times": ["melt and quench of 2 cells with the learned potential PET-MAD, 64 runs (164 atoms): 2,229 to 6,141 s each on 4 vCPUs (AMD EPYC, Intel Xeon).", "r²SCAN relaxation in our DFT code, 128 runs (164 atoms): 141 to 1,591 s each on 16 vCPUs (AMD EPYC, Intel Xeon).", "HSE06 single point in our DFT code, 4 runs (164 atoms): 401 to 1,098 s each on 16 vCPUs (AMD EPYC, Intel Xeon)."]}